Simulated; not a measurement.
{"material": "amorphous Sn₄₅Si₂₉Ga₂₆ oxide", "nominal_atomic_percent": {"Ga": 9.06, "O": 65.16, "Si": 10.1, "Sn": 15.68}, "how_its_cells_were_made": "The learned potential PET-MAD-S 1.6 cooled 6 melts of about 100 atoms (starting temperature 3500 to 4100 K) at 77 to 89 K/ps, with its pressure corrected to DFT's, to 45% of their starting temperature, and then to 300 K in a few ps. VASP, in r²SCAN+rVV10 without spin, then relaxed each glass's atoms and volume at 0 K. Springs kept the hot anions from pairing. So fast a quench leaves more disorder than a real glass has, and the composition may really crystallise or unmix.", "cell": "Number 6 of 6. One cell's values scatter about the glass's.", "atoms_in_the_cell": {"Ga": 8, "O": 64, "Si": 10, "Sn": 16}, "structure": {"method": "A learned potential's quench, last relaxed in r²SCAN+rVV10 by our DFT code.", "cubic_cell_side_angstrom": 10.93, "positions_angstrom": {"Ga": [[2.35, 4.9, 9.19], [8.5, 1.38, 5.61], [3.26, 5.33, 1.79], [6.14, 0.2, 6.46], [4.03, 6.46, 4.6], [0.01, 0.57, 4.34], [4.67, 5.12, 7.13], [4.95, 10.44, 1.76]], "O": [[7.91, 4.98, 8.81], [2.95, 7.35, 1.07], [8.29, 2.48, 7.13], [0.84, 3.87, 9.7], [10.9, 9.85, 5.22], [2.77, 4.67, 0.13], [9.95, 4.48, 7.29], [2.16, 9.04, 6.97], [8.98, 8.71, 1.44], [6.64, 1.47, 5.12], [8.22, 7.9, 9.59], [5.39, 2.99, 2.85], [7.42, 6.45, 2.26], [8.19, 10.84, 9.69], [5.25, 9.01, 9.19], [9.54, 5.26, 0.46], [10.7, 2.64, 1.31], [0.81, 8.77, 0.46], [10.68, 0.24, 0.03], [0.56, 6.68, 1.94], [3.75, 8.56, 4.44], [1.07, 7.26, 5.38], [3.95, 0.83, 2.4], [10.47, 6.58, 9.06], [0.3, 0.46, 2.6], [5.88, 9.77, 3.28], [7.63, 4.25, 4.68], [3.77, 6.64, 6.49], [7.54, 6.3, 6.3], [6.23, 0.91, 8.14], [10.52, 9.21, 9.14], [2.64, 5.99, 3.43], [4.18, 1.06, 6.64], [5.7, 7.57, 0.49], [5.81, 9.46, 5.93], [4.96, 5.66, 2.22], [4.06, 1.06, 9.64], [6.25, 3.1, 9.52], [2.2, 1.3, 0.44], [2.79, 3.36, 2.23], [3.73, 9.93, 0.41], [1.54, 5.19, 7.43], [1.92, 2.31, 6.65], [9.29, 2.78, 9.8], [5.91, 3.61, 6.89], [8.73, 0.81, 1.71], [9.46, 8.03, 7.12], [4.68, 4.83, 5.15], [10.31, 1.93, 5.44], [8.14, 10.79, 6.72], [8.14, 8.43, 4.22], [6.59, 10.22, 0.96], [2.75, 6.86, 9.19], [5.76, 7.26, 4.33], [3.63, 2.36, 4.53], [0.67, 4.2, 4.52], [9.59, 6.22, 3.57], [2.08, 0.31, 4.91], [5.41, 5.67, 8.78], [3.61, 3.88, 8.22], [1.89, 10.32, 9.62], [8.84, 0.01, 4.23], [1.57, 8.82, 3.02], [6.59, 5.12, 0.19]], "Si": [[9.61, 7.92, 8.73], [5.36, 8.84, 4.54], [0.45, 9.9, 10.29], [10.31, 1.05, 1.41], [6.47, 4.75, 9.57], [6.12, 6.2, 1.28], [2.91, 1.46, 5.7], [2.98, 0.25, 10.45], [1.55, 8.02, 1.66], [3.91, 2.34, 2.89]], "Sn": [[9.39, 6.8, 1.58], [7.91, 1.7, 9.0], [5.84, 3.28, 4.74], [6.99, 9.36, 10.08], [1.87, 9.18, 4.99], [9.87, 4.68, 9.51], [0.49, 3.59, 6.34], [4.77, 2.26, 8.29], [4.01, 8.0, 10.34], [1.98, 7.14, 7.28], [8.03, 10.07, 2.55], [9.04, 9.34, 5.74], [1.51, 3.09, 0.57], [0.66, 6.02, 3.91], [7.96, 4.44, 6.81], [7.66, 6.41, 4.34]]}}, "density": {"method": "The volume that VASP's r²SCAN+rVV10 gave after the learned potential's quench.", "known_error": "It was 4% from the measured density (root mean square) in 45 oxide glasses and dense films.", "g_per_cm3": 4.78}, "thermal_conductivity": {"method": "Calculated by the harmonic theory of Allen and Feldman, in r²SCAN+rVV10 without spin, by our plane-wave PAW DFT code. That relaxed the cell's atoms again at its volume, to 0.003 eV/Å, and found its force constants by perturbation theory, at 500 eV and Γ. They were interpolated to 4×4×4 wavevectors, with the long-ranged forces of the Born charges. A mode's diffusivity sums its couplings to the others by the heat flux, and we gave that sum's delta function a Gaussian's standard deviation of 1.2 meV, which is four spacings of the lower half of the modes. The modes have Bose–Einstein statistics, and the structure is frozen at every temperature. Anharmonicity, the long free paths of sound waves, any electrons' heat and a film's interfaces are left out.", "known_error": "It usually reads low, and it failed its check on films. For about 55 bulk oxide glasses at room temperature, it gave a median 0.8 of the measured value, and 0.65 to 1.1 for eight in ten. About a quarter of those were measured as diffusivities, which we multiplied by our own heat capacities. For 19 oxide and nitride films the median was 0.8 too, but that range was 0.5 to 1.6, and it predicted the changes between one laboratory's films no better than assuming none. In–Zn and In–Ga–Zn oxides read 0.45 to 0.75, and no oxide of Hf or Zr could be checked. Other temperatures are nearly unchecked, and the cold values can be much lower still, as Si₃N₄'s was at 100 K.", "at_300_k_w_per_m_k": 0.65, "along_x_y_and_z_at_300_k_w_per_m_k": [0.698, 0.62, 0.633], "by_temperature_w_per_m_k": {"100 K": 0.375, "150 K": 0.489, "200 K": 0.563, "250 K": 0.614, "300 K": 0.65, "400 K": 0.697, "500 K": 0.723, "600 K": 0.74}}, "dielectric_response": {"method": "Perturbation theory in r²SCAN+rVV10 by our DFT code, on a shifted 2×2×2 mesh, with the ions' part from the harmonic modes at Γ. One soft mode can dominate that part in a cell.", "known_error": "These weren't themselves checked against measurements. In 356 oxide cells both constants were a median 2% above those of a method in VASP, whose static constant erred by about 25% against measured oxides. That one was 1.6 to 1.8 times too high for five of nine films with much La or Zr, and only 0.4 to 0.6 of the four highest measured constants, those of Nb₂O₅, SrTa₂O₆, LaLuO₃ and a bismuth borate.", "electronic_dielectric_constant": 3.33, "static_dielectric_constant": 9.89, "mean_born_charges_e": {"Ga": 2.95, "O": -1.87, "Si": 3.38, "Sn": 3.89}}, "run_times": ["r²SCAN+rVV10 relaxation, perturbation theory with a field and Allen–Feldman sums in our DFT code (98 atoms): 571 s on 16 vCPUs (AMD EPYC)."]}